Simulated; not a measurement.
{"formula": "CsB3H8", "space_group": "Cmcm", "property": "large polarons", "method": {"name": "r²SCAN, by Fröhlich's model and Feynman's solution of it, from the band masses, the Born charges and the vibrations at Γ", "program": "dft", "known_error": "In our tests on six simple semiconductors and halides, the electrons' coupling lay within 20% of the value that follows from measurements in five (listed by Devreese, arXiv:cond-mat/0004497) and was half of it in CuCl (whose measured phonon we took from memory), and holes, edges of d or f bands and compounds of Pb, Bi or Po weren't tested."}, "notes": ["Masses are in electron masses, at the polar phonons' energy from each band edge, and α is the Fröhlich coupling. The model leaves out short-range forces, which can trap a carrier whatever its α.", "Here k is in the reciprocal vectors of the cell that is given.", "The remaining notes are on the crystal's structure and ground state.", "The crystal's relaxation began in space group Ama2 with 24 atoms in the primitive cell, and ended within 0.03 Å of the higher symmetry of space group Cmcm.", "The gap in r²SCAN is typically 20 to 30% too narrow, by our tests."], "structure": {"cell": {"a": 7.37, "b": 8.6, "c": 8.83}, "sites": [["Cs", "4c", 0, 0.1777, 0.25], ["B", "4c", 0, 0.6008, 0.25], ["B", "8f", 0, 0.2217, 0.6479], ["H", "8f", 0, 0.3552, 0.5888], ["H", "8g", 0.1366, 0.5244, 0.25], ["H", "16h", 0.1385, 0.1639, 0.6013]], "relaxed_in": "r²SCAN", "starting_structure": "a measured one from the Crystallography Open Database"}, "values": {"electron_frohlich_coupling": 5.59, "electron_polaron_binding_meV": null, "electron_polaron_mass_m_e": null, "hole_frohlich_coupling": null, "hole_polaron_binding_meV": null, "hole_polaron_mass_m_e": null, "mean_longitudinal_polar_phonon_meV": 22}, "ground_state": {"method": "r²SCAN", "program": "dft", "energy_above_hull_meV_per_atom": 41, "magnetic_order": "none"}, "notes_on_the_results": {"notes": ["ε∞ is 2.50 and ε₀ is too large to be sure of, and 1/ε∞ − 1/ε₀, as a mean over directions, is 0.194. The longitudinal polar modes that screen most lie between 13 and 74 meV. One mean stands for them only roughly.", "Electrons, at the zone-boundary point k = (0, 1, 0): the conductivity mass is 1.0, and α uses ⟨√m⟩² = 1.1. Summed over the polar modes, α is 5.59, and with a mean phonon of 22 meV the length √(ħ/2mω) is 12.5 Å. The polaron is bound by 135 meV, and its mass is 7.5. By direction and band, the masses run from about 0.57 to 2.0 or more, so one mass stands for them only roughly. The polaron's binding and mass count as no value, since so strongly coupled a carrier may well trap itself and hop, which a large polaron's model doesn't describe. Another valley at a point near k = (0.5, 0.5, 0.37), 0.14 eV further from the gap, is left out.", "Holes, at the zone-boundary point k = (0.5, 0.5, 0.5): the conductivity mass is 2.8, and α uses ⟨√m⟩² = 3.5, over 2 bands. Summed over the polar modes, α is 9.58, and with a mean phonon of 22 meV the length √(ħ/2mω) is 7.1 Å. The polaron is bound by 274 meV, and its mass is 610. With the band's anisotropy, the coupling is taken to add to the polaron's mass as α = 11.36 would in a round band. The bands' mixing, which is left out, would make the polaron heavier. By direction and band, the masses run from about 0.64 to 27 or more, so one mass stands for them only roughly. The polaron's binding and mass are unsure, since so strongly coupled a carrier may well trap itself and hop, which a large polaron's model doesn't describe. None of these numbers for the holes counts as a value, since in r²SCAN another valley at the zone-boundary point k = (0, 1, 0), or a flat stretch of the band, lies within 0.05 eV of their edge, and the model leaves that out."]}, "run_times": {"this_property": ["r²SCAN DFPT Γ-point phonons, permittivity and Born charges with their ground state (24 atoms, 32 k-points, further k-points of its own for the field's response): 21 s on 16 vCPUs (AMD EPYC).", "r²SCAN single point with band energies, 2 runs (24 atoms, 32 k-points): 6 s (bands at 105 k-points) and 8 s (bands at 56 k-points) on 16 vCPUs (AMD EPYC).", "r²SCAN single point with band energies, 5 runs (24 atoms, 32 k-points): from 6 s (bands at 4 k-points) to 10 s (bands at 17 k-points) on 4 vCPUs (AMD EPYC), summing to 38 s.", "Together these used 12 vCPU-minutes."]}}